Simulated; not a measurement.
{"formula": "SrAg2SiSe4", "space_group": "I222", "property": "lattice thermal conductivity", "of": {"temperature_K": 300}, "method": {"name": "the phonons' Boltzmann equation with three-phonon, four-phonon and isotope scattering, and wave-like tunnelling between branches, on forces from r²SCAN+rVV10", "program": "The DFT code, phono3py 4.13 and FourPhonon 1.3, with our own scripts for the force constants", "known_error": "In our tests near 300 K, some in PBEsol, crystals that were too anharmonic for this method or had imaginary modes came out at 0.3 to 4 times the measured value."}, "notes": ["The crystal is taken as perfectly ordered, and any mixing of its elements on one kind of site, as in a solid solution, would usually lower the conductivity, and greatly if their masses differ widely.", "Wavevectors q are in the reciprocal axes of the conventional cell.", "The remaining notes are on the crystal's structure and ground state.", "r²SCAN+rVV10 puts Cu's and Ag's filled d levels too high, so such a compound's gap is typically 0.6 to 1.1 eV too narrow, and can close."], "caution": "Some of these results are doubtful; see the notes after them.", "structure": {"cell": {"a": 7.057, "b": 7.105, "c": 7.842}, "sites": [["Ag", "4i", 0, 0, 0.3091], ["Sr", "2b", 0.5, 0, 0], ["Si", "2d", 0, 0.5, 0], ["Se", "8k", 0.1868, 0.3097, 0.1624]], "relaxed_in": "r²SCAN+rVV10", "starting_structure": "a calculated one, made by putting other elements into a structure from the Materials Project or the Crystallography Open Database and relaxing it with the learned potential PET-OMat"}, "values": {"conductivity_W_per_m_K": null}, "ground_state": {"method": "r²SCAN+rVV10", "program": "dft", "energy_above_hull_meV_per_atom": 0, "magnetic_order": "none"}, "notes_on_the_results": {"notes": ["The conductivity isn't settled, since at 300 K the calculated widths of its phonons are on average 8.0% of their frequencies, and we trust this perturbation theory only up to 8%. Without four-phonon scattering, whose calculated rates are unsure once they are so high, the mean width would be 5.0%. The fitted force constants give no imaginary phonon.", "The solution itself came to 0.66 W/(m K), as a mean over directions. That and the figures below may be far off, and count as no values. In our tests, crystals that were too anharmonic mostly came out at 0.4 to 0.9 times their measured conductivities, but CuI at 4 times. The force constants were fitted to the forces in 178 randomly displaced supercells, with Born charges found by perturbation theory with r²SCAN.", "By direction, the solution came to 0.85 W/(m K) along a, 0.55 along b and 0.58 along c.", "The heat capacity is 1.59 MJ/(m³ K). In displacements as large as classical thermal motion's, the cubic forces are 20% of the harmonic ones. The strongest bonds set that figure, which says little of a loosely held atom. Over all the modes, most of which carry little heat, the phonons' widths are on average 8.0% of their frequencies, and would be 5.0% without four-phonon scattering. Four-phonon collisions make 21% of the scattering of those that carry the heat.", "Half of the heat is carried by phonons below 27 cm⁻¹, and nine tenths below 116, in a spectrum that reaches 429 and whose widest gap runs from 228 to 402. Half is carried by free paths of over 12 nm, in modes that hold 0.55% of the heat capacity. Half is carried by phonons that are faster than 1.5 km/s, and half by those that live longer than 6.1 ps. These medians follow whichever modes still carry the heat, so more scattering can raise them.", "By frequency, in steps of 20 cm⁻¹ from zero, the shares of the heat are 34, 32, 13, 5, 4, 3, 4 and 2%, with 4% above 160. By branch, counted from the lowest at each wavevector, the first 6 carry 20, 28, 22, 3, 4 and 2%, and the other 18 together 21%.", "These are the 8 modes with the largest shares of the heat on this mesh of 1,458 wavevectors, each with its number of equivalent wavevectors, its frequency, speed and lifetime, and their joint share: branch 3 at q = (1/9, 0, 0), ×2, 22 cm⁻¹, 4.1 km/s, 18 ps, 3.7%; branch 3 at q = (1/9, 0, 1/9), ×4, 27 cm⁻¹, 3.7 km/s, 13 ps, 3.6%; branch 2 at q = (0, 0, 1/9), ×2, 9 cm⁻¹, 1.7 km/s, 120 ps, 3.5%; branch 1 at q = (0, 0, 1/9), ×2, 8 cm⁻¹, 1.8 km/s, 82 ps, 2.8%; branch 3 at q = (1/9, 1/9, 1/9), ×8, 32 cm⁻¹, 3.3 km/s, 6.0 ps, 2.3%; branch 2 at q = (1/9, 1/9, 0), ×4, 14 cm⁻¹, 1.7 km/s, 37 ps, 2.2%; branch 3 at q = (0, 0, 1/9), ×2, 15 cm⁻¹, 2.9 km/s, 25 ps, 2.2%; branch 1 at q = (0, 1/9, 0), ×2, 9 cm⁻¹, 1.8 km/s, 49 ps, 1.8%. The modes nearest Γ also stand for the longer waves that the mesh misses, so their shares, and those of the lowest frequencies, depend on the mesh. The four-phonon rates are sampled at random, so the lifetime and share of a mode that is scattered mostly that way can be far off.", "It would be 21% higher without four-phonon scattering, 2% higher with one isotope of each element, and the same by relaxation times. Tunnelling between modes gives 29% of it, or 0.19 W/(m K), which is left out of the shares of the heat above. Our own correction for the longest sound waves, which phono3py's mesh samples poorly, gives 10% of the conductivity. In grains of 100 nm, whose walls scatter every phonon, it is 0.57 W/(m K), or 86% as much. That includes 0.19 W/(m K) of tunnelling, which was calculated again with the walls' scattering added to the modes' widths. Of the heat in those grains, tunnelling aside, half is carried below 32 cm⁻¹ and nine tenths below 125, and the lowest three branches carry 62%. With tunnelling, the conductivity within such a grain is 0.75 W/(m K) along a, 0.49 along b and 0.47 along c. Tunnelling isn't calculated again for the mean values without four-phonon scattering and with one isotope of each element, but is held at 0.19 W/(m K).", "By the fitted force constants, the lowest optical mode at Γ is 41 cm⁻¹, with 40% of its kinetic energy on Sr, 36% on Se and 23% on Ag; and the lowest mode of the waves that double the cell, at q = (0, 1/2, 1/2), is 27 cm⁻¹, moving the atoms mostly along c, with 86% of its kinetic energy on Ag and 12% on Se. Under 40 cm⁻¹ the fit can be off by tens of cm⁻¹, and can hide a weak instability. A mode can be low because its atoms are heavy, so these shares needn't show which atom is held most loosely.", "At 300 K its phonons are strongly damped. Heat then also shifts their frequencies, which is left out, and can change the value by a third or more.", "A separate calculation of its harmonic spectrum, by frozen waves, found no imaginary mode at its own wavevectors."]}, "run_times": {"this_property": ["Drawing of randomly displaced supercells: 1 s on 4 vCPUs (AMD EPYC).", "r²SCAN+rVV10 single point, 144 runs: from 8 s (32 atoms, 12 k-points) to 23 s (40 atoms, 12 k-points) on 16 vCPUs, summing to 32 min.", "r²SCAN+rVV10 single point, 38 runs (24 atoms): from 17 s to 29 s (both of those: 12 k-points) on 4 vCPUs (AMD EPYC), summing to 15 min.", "r²SCAN DFPT permittivity and Born charges with their ground state (8 atoms, 108 k-points, 500-point k-mesh for the density and further k-points of its own for the field's response): 49 s on 16 vCPUs (AMD EPYC).", "phono3py and FourPhonon, phonon Boltzmann transport with three-phonon scattering and randomly sampled four-phonon processes, after a fit of force constants to given forces (8 atoms, 1,458 three-phonon q-points): 7.8 min on 16 vCPUs (AMD EPYC).", "Together these used 12 vCPU-hours."]}}